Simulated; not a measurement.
{"formula": "LaAg2BiO2S2", "space_group": "P4mm", "property": "electronic permittivity and Born charges", "method": {"name": "HSE06 perturbation theory, with the ions held, on the structure from r²SCAN", "program": "dft", "known_error": "In our tests of HSE06 on 19 crystals without moments, the electronic permittivity was typically 2% from the measured one, and at worst 35% too low."}, "notes": ["The indices and the reflectance, at normal incidence, hold well below the gap and above the vibrations, and the polarisability is by Clausius and Mossotti's relation. A single permittivity is a mean over directions, and the single index and the reflectance follow from the mean electronic permittivity. The principal indices are listed lowest first, and the birefringence is their spread.", "Tensors have x along a and y in the plane of a and b, and a Born tensor is that of the atom at its site's listed position, with a row for each direction of the field. An element's sites are numbered in the structure's order.", "The structure's stability wasn't tested in HSE06.", "The values leave out spin–orbit coupling.", "The remaining notes are on the crystal's structure and ground state.", "r²SCAN puts Cu's and Ag's filled d levels too high, so such a compound's gap is typically 0.6 to 1.1 eV too narrow, and can close.", "With spin–orbit coupling a gap in r²SCAN is usually too narrow, so it needn't be nearer the real one than the gap without."], "caution": "Some of these results are doubtful; see the notes after them.", "values": {"electronic_permittivity": 7.24, "refractive_index": 2.69, "principal_refractive_indices": [2.619, 2.725, 2.725], "birefringence": 0.107, "reflectance_below_the_gap": 0.21, "electronic_polarisability_Å3_per_formula_unit": 23.7, "electronic_permittivity_tensor": [[7.43, 0, 0], [0, 7.43, 0], [0, 0, 6.86]], "born_charges_e": [{"site": "Ag", "mean": 1.1, "tensor": [[1.22, 0, 0], [0, 1.06, 0], [0, 0, 1.02]]}, {"site": "La", "mean": 4.65, "tensor": [[4.41, 0, 0], [0, 4.41, 0], [0, 0, 5.15]]}, {"site": "Bi", "mean": 5.4, "tensor": [[5.97, 0, 0], [0, 5.97, 0], [0, 0, 4.27]]}, {"site": "O", "mean": -3.41, "tensor": [[-2.84, 0, 0], [0, -4.07, 0], [0, 0, -3.3]]}, {"site": "S1", "mean": -2.75, "tensor": [[-2.94, 0, 0], [0, -2.94, 0], [0, 0, -2.36]]}, {"site": "S2", "mean": -2.71, "tensor": [[-2.81, 0, 0], [0, -2.81, 0], [0, 0, -2.51]]}]}, "structure": {"cell": {"a": 4.009, "c": 9.15}, "sites": [["Ag", "2c", 0.5, 0, 0], ["La", "1a", 0, 0, 0.3606], ["Bi", "1b", 0.5, 0.5, 0.6311], ["O", "2c", 0.5, 0, 0.5055], ["S", "1a", 0, 0, 0.8138], ["S", "1b", 0.5, 0.5, 0.2036]], "relaxed_in": "r²SCAN", "starting_structure": "a calculated one from the Open Quantum Materials Database"}, "ground_state": {"method": "r²SCAN", "program": "dft", "energy_above_hull_meV_per_atom": 48, "magnetic_order": "none"}, "notes_on_the_results": {"notes": ["Those differ slightly, which adds to the error of any difference between the runs, and can by itself fail a check.", "The field's k-mesh was a little too coarse. So HSE06's response is corrected by two thirds of the change that r²SCAN shows from that mesh to a converged one, since HSE06's electronic permittivity changed by about that share in our tests. Uncorrected, the mean electronic permittivity is 7.10.", "Where the gap without exact exchange is narrow or closed, as it is here, HSE06's electronic permittivity can be far off. In our test on PbS, as HSE06 relaxed it, it was 24% too low."]}, "run_times": {"this_property": ["HSE06 single point (8 atoms, 64 k-points): 16 s on 16 vCPUs (AMD EPYC).", "HSE06 DFPT permittivity and Born charges with their ground state (8 atoms, 64 k-points): 3.5 min on 16 vCPUs (AMD EPYC).", "r²SCAN DFPT permittivity and Born charges with their ground state (8 atoms, 64 k-points): 54 s on 4 vCPUs (AMD EPYC).", "r²SCAN DFPT permittivity and Born charges with their ground state (8 atoms, 144 k-points, further k-points of its own for the field's response): 24 s on 16 vCPUs (AMD EPYC).", "Together these used 71 vCPU-minutes."]}}